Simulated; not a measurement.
{"film": "amorphous In₂O₃", "defect": "one added H", "method": "Plane-wave PAW DFT in VASP 6.6.1, with the potentials In_d, Ga_d_GW, Zn, O and H, at 450 eV, in a periodic amorphous cell of about 72 metal atoms, made self-consistent at the one k-point (¼, ¼, ¼). Each run begins with a rough one in PBEsol, which in a charged cell gives a BRMIX warning, as it starts from neutral atoms. Every run is a single point at a structure that r²SCAN relaxed in our DFT code, in a cell that a learned potential had quenched. A defect's structure is a minimum from a search about one site. It needn't be the lowest there, nor its charge the stable one. The cell has one defect for about 100 O, and a uniform background cancels any charge. Its O are matched to the perfect film's by the least movement, which also names any vacant site, and a distance from the defect is from the nearest of that site and its H. The O K edge is the absorption of X-rays by one O's 1s electron, in the dipole approximation, as the mean of three polarisations. The cell is made self-consistent, without spin, with a whole 1s electron or half of one taken from that O and from the cell, in the meta-GGA r²SCAN or LAK. With that density held, the empty levels are found at four special k-points. A line's energy is its level, plus the cost in total energy of the whole hole in the same functional, plus one constant for each method, which puts crystalline ZnO's highest peak at 537.6 eV, the median of seven published spectra, which span 1.1 eV. Lines are Gaussians, 1 eV wide at half height, and there are no vibrations or excitations of a second electron. Everything is for 528 to 548 eV. The edge is where the cross-section first reaches 0.25 Mb, the mean energy is weighted by it, and a peak is a maximum that stands out by 3% of the highest. An initial-state shift is the depth of r²SCAN's 1s level with no hole, less the mean in the perfect cell. For that, the levels of the half of the atoms that lie furthest from the defect are aligned with the perfect cell's. The O is the hydroxyl's, or at a vacancy the one within 4 Å whose level the vacancy changes most, up or down. It's compared with the O at the same site of the perfect film. A film's spectrum would be the mean over all its O. The initial-state shifts aren't corrected for the charged defect's periodic images or background. In, Ga and Zn count as bonded to O within 2.65, 2.35 and 2.5 Å, and to H within 2.45, 2.2 and 2.25, and H to O within 1.3.", "film's_making": "The film is modelled by 7 cubic, periodic and stoichiometric cells of 180 atoms, with no surface and no hydrogen of their own. A learned potential cooled each from a melt, at 30 K/ps from 1,900 to 700 K, at no pressure. Most compositions were cooled more slowly, but those like this one then tend to crystallise. 5 more of this film's cells were dropped for beginning to crystallise. r²SCAN relaxed the cells to zero pressure, though a cube keeps a shear stress of about 1 GPa, and aged them: it put a vacancy (neutral, and +2) or a proton at each O, or a hydride beside each metal atom, relaxed, undid that and relaxed again, and kept any form that was over 0.04 eV lower with no O–O or metal–metal bond. A wider search can still find lower ones. A sputtered or ALD film isn't made so, and its structure may differ.", "known_errors": "At three sites in r²SCAN with a whole hole, a 3×3×3 mesh in place of the four k-points changed the cross-section by 1% on average, and moved the edge and peaks by at most 0.1 eV, though a faint peak can come or go. No larger cell was tried, and no second code has repeated a spectrum.", "lab_check": "Six measured peaks of crystalline β-Ga₂O₃, In₂O₃ and Mg(OH)₂ were compared with our nearest ones. On the scale that we had fixed beforehand, from the highest peaks of ZnO and MgO, r²SCAN's with a whole hole were 1.0 eV off on average, or 30% of the peaks' spacing, which misses our bar of 15%. That matched different peaks of MgO, so after seeing the spectra we set the scale here on ZnO alone. On it the miss is 0.5 eV (15%) with a whole hole in either functional, which is no fresh test. Half a hole does as well on the oxides, but gives no separate first peak in the hydroxide. The heights weren't checked, and we found no measured spectrum of a film like these or of a defect.", "series": "O K edges: added H atoms in amorphous In₂O₃", "cell": {"name": "cell 1, site 163", "atoms_with_no_defect": "In72 O108", "side_Å": 13.46, "film's_density_g/cm³": 6.77}, "charge": "+1", "hydrogen_is": "a hydroxyl", "atoms_within_4_Å_of_the_defect_or_described_below,_by_their_numbers_in_this_cell,_xyz_in_Å": "H 180: 0.00 0.00 0.00; O 114: 0.24 0.83 0.48; O 144: 0.10 -1.79 -0.98; In 11: 1.58 -0.16 1.97; In 32: 0.01 2.32 -1.09; O 142: 0.20 -1.79 1.87; In 44: -1.28 -2.60 0.54; O 165: 1.03 1.33 -2.59; In 34: -0.95 2.07 2.10; O 156: -1.67 1.46 -2.22; O 164: 2.87 -1.20 0.82; In 48: 1.82 -2.76 -0.26; O 163: 0.11 0.59 3.31; In 31: -0.43 -1.49 -3.07; O 138: -2.99 -1.72 -0.40; O 117: -1.73 3.04 0.37; O 176: -2.42 0.62 2.62; In 61: -3.32 0.04 -1.89; In 54: -1.12 -1.15 3.53; In 9: -3.62 -0.58 1.37; O 172: -3.80 0.98 -0.08", "about_this_form": ["This form is a minimum in r²SCAN, but not in HSE06. Relaxing it in HSE06 in our DFT code led to another structure, with a move of 0.6 Å. All values here, HSE06's included, are at r²SCAN's structure."], "O": "atom 114", "is": "a hydroxyl's O", "neighbours_(and_how_many_O_each_metal_has)": "In at 2.18 Å (6 O), In at 2.23 Å (5 O), In at 2.36 Å (6 O); H at 0.984 Å", "from_the_defect_Å": 0.98, "in_the_perfect_film": "In at 2.05 Å (6 O), In at 2.07 Å (5 O), In at 2.11 Å (6 O)", "moved_from_there_Å": 0.33, "initial-state_shift_in_r²SCAN_eV": 1.27, "of_which_the_change_from_the_perfect_film_eV": 1.76, "absorption_in_the_perfect_film": {"cross-section_in_Mb_at_every_0.5_eV_from_528_eV": {"r²SCAN, whole hole": "0.00 0.00 0.00 0.00 0.02 0.05 0.13 0.25 0.43 0.65 0.92 1.04 0.80 0.54 0.50 0.54 0.61 0.74 0.82 0.84 0.88 0.86 0.74 0.64 0.55 0.46 0.38 0.32 0.30 0.29 0.28 0.27 0.26 0.27 0.30 0.32 0.34 0.34 0.33 0.32 0.31", "r²SCAN, half a hole": "0.00 0.00 0.01 0.02 0.05 0.10 0.16 0.26 0.37 0.58 0.92 1.10 0.89 0.66 0.57 0.57 0.67 0.76 0.84 0.96 1.09 1.09 1.01 0.90 0.79 0.65 0.49 0.42 0.40 0.38 0.34 0.31 0.31 0.33 0.36 0.38 0.38 0.37 0.35 0.33 0.33", "LAK, whole hole": "0.00 0.00 0.00 0.00 0.02 0.06 0.13 0.26 0.44 0.65 0.90 1.04 0.83 0.58 0.52 0.54 0.61 0.74 0.79 0.79 0.80 0.77 0.68 0.60 0.52 0.44 0.38 0.32 0.30 0.29 0.29 0.27 0.26 0.27 0.31 0.33 0.34 0.34 0.32 0.31 0.31"}, "peaks_in_eV_(and_Mb)": {"r²SCAN, whole hole": "533.4 (1.05), 538.1 (0.89)", "r²SCAN, half a hole": "533.4 (1.10), 538.2 (1.10), 545.8 (0.38)", "LAK, whole hole": "533.4 (1.04), 538.0 (0.80), 546.3 (0.34)"}, "edge_eV": {"r²SCAN, whole hole": 531.51, "r²SCAN, half a hole": 531.47, "LAK, whole hole": 531.47}, "mean_energy_eV": {"r²SCAN, whole hole": 538.18, "r²SCAN, half a hole": 538.36, "LAK, whole hole": 538.14}}, "absorption_with_the_defect": {"cross-section_in_Mb_at_every_0.5_eV_from_528_eV": {"r²SCAN, whole hole": "0.00 0.00 0.00 0.00 0.00 0.00 0.00 0.00 0.01 0.03 0.10 0.24 0.43 0.65 0.95 1.17 1.13 1.09 1.01 1.06 1.20 1.15 0.98 0.89 0.89 0.80 0.62 0.52 0.47 0.42 0.37 0.30 0.24 0.21 0.20 0.21 0.23 0.24 0.24 0.26 0.28", "r²SCAN, half a hole": "0.00 0.00 0.00 0.00 0.00 0.00 0.00 0.01 0.02 0.06 0.13 0.23 0.34 0.51 0.79 0.93 0.80 0.71 0.73 0.82 0.98 1.15 1.25 1.42 1.57 1.33 1.04 0.87 0.73 0.63 0.51 0.39 0.32 0.28 0.27 0.28 0.27 0.28 0.29 0.31 0.34", "LAK, whole hole": "0.00 0.00 0.00 0.00 0.00 0.00 0.00 0.00 0.01 0.03 0.09 0.22 0.41 0.64 0.94 1.23 1.23 1.13 1.05 1.05 1.13 1.05 0.91 0.82 0.82 0.78 0.63 0.51 0.46 0.43 0.38 0.32 0.26 0.22 0.20 0.21 0.22 0.23 0.24 0.26 0.28"}, "peaks_in_eV_(and_Mb)": {"r²SCAN, whole hole": "535.6 (1.18), 538.1 (1.20)", "r²SCAN, half a hole": "535.4 (0.93), 539.9 (1.57)", "LAK, whole hole": "535.7 (1.27), 538.0 (1.13)"}, "edge_eV": {"r²SCAN, whole hole": 533.53, "r²SCAN, half a hole": 533.61, "LAK, whole hole": 533.58}, "mean_energy_eV": {"r²SCAN, whole hole": 538.89, "r²SCAN, half a hole": 539.6, "LAK, whole hole": 538.88}}, "change_from_the_perfect_film_eV": {"edge": {"r²SCAN, whole hole": 2.02, "r²SCAN, half a hole": 2.14, "LAK, whole hole": 2.11}, "mean energy": {"r²SCAN, whole hole": 0.71, "r²SCAN, half a hole": 1.24, "LAK, whole hole": 0.74}}, "run_times": ["r²SCAN ground state, with core levels and field gradients, in VASP, 2 runs (180 to 181 atoms): 620 to 752 s each on 16 vCPUs (AMD EPYC, Intel Xeon).", "r²SCAN single point with a core hole, and its absorption at that density, in VASP, 2 runs (180 to 181 atoms): 1,729 to 2,012 s each on 16 vCPUs (AMD EPYC, Intel Xeon).", "r²SCAN single point with half a core hole, and its absorption at that density, in VASP, 2 runs (180 to 181 atoms): 1,860 to 2,217 s each on 16 vCPUs (AMD EPYC).", "LAK single point with a core hole, and its absorption at that density, in VASP, 2 runs (180 to 181 atoms): 1,532 to 2,959 s each on 16 vCPUs (AMD EPYC).", "LAK ground state, with core levels and field gradients, in VASP, 2 runs (180 to 181 atoms): 889 to 4,996 s each on 16 vCPUs (AMD EPYC)."]}